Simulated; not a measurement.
{"formula": "Rb2HI", "space_group": "R-3m", "property": "relaxed structure and formation energy", "method": {"name": "r²SCAN+rVV10", "program": "dft"}, "notes": ["A learned potential took the relaxation's first steps, and DFT finished it. No distortion of lower symmetry was looked for, except any that an order of spins or orbitals brings, so the crystal may be unstable against one.", "The values with spin–orbit coupling rest on a further run, with no atom moved. All the others leave it out.", "The hull is built from a list of measured and predicted phases of these elements, in the same method. Most of those were relaxed by a learned potential and then loosely by DFT, which in a few left the potential's cell as it was.", "The formation energy leaves out zero-point energy, which matters with so much hydrogen.", "The formation energy is relative to bcc Rb, H₂ molecules and solid I₂.", "Our list of phases has no other structure of this formula, so none was compared.", "The gap in r²SCAN+rVV10 is typically 20 to 30% too narrow, by our tests."], "structure": {"cell": {"a": 4.689, "c": 23.512}, "sites": [["Rb", "6c", 0, 0, 0.2662], ["H", "3a", 0, 0, 0], ["I", "3b", 0, 0, 0.5]], "relaxed_in": "r²SCAN+rVV10", "before_relaxation": {"source": "a calculated one from the Alexandria database", "space_group": "R-3m", "cell": {"a": 4.769, "c": 24.079}, "sites": [["Rb", "6c", 0, 0, 0.2649], ["H", "3a", 0, 0, 0], ["I", "3b", 0, 0, 0.5]]}}, "values": {"formation_energy_eV_per_atom": -0.95, "energy_above_hull_meV_per_atom": 45, "cohesive_energy_eV_per_atom": 2.31, "band_gap_eV": 3.79, "gap_is_direct": false, "least_direct_gap_eV": 3.9, "density_g_per_cm3": 3.33, "volume_Å3_per_atom": 37.3, "magnetic_order": "none", "formation_energy_with_spin_orbit_eV_per_atom": -0.943, "band_gap_with_spin_orbit_eV": 3.79, "least_direct_gap_with_spin_orbit_eV": 3.84, "dimensions_of_bonding": 3, "is_polar": false, "nearest_neighbours_Å": {"Rb–H": 3.13, "Rb–I": 3.58}, "neighbours": {"Rb": "3 H at 3.13 Å and 3 I at 3.58 Å [RbH₃I₃ octahedron, uneven bonds, angles 82 to 97°]", "H": "6 Rb at 3.13 Å", "I": "6 Rb at 3.58 Å"}, "lowest_mixture_of_other_formulas": [{"formula": "RbH", "space_group": "Fm-3m", "share_of_atoms": 0.5, "formation_energy_eV_per_atom": -0.279, "structure_is_from": "the Materials Project"}, {"formula": "RbI", "space_group": "Fm-3m", "share_of_atoms": 0.5, "formation_energy_eV_per_atom": -1.71, "structure_is_from": "the Materials Project"}], "energy_above_that_mixture_meV_per_atom": 45}, "notes_on_the_results": {"notes": ["No moments survive from a start with parallel spins.", "The band gap is indirect, from a point near k = (0.33, 0.33, 0.5) to the zone-boundary point k = (0, 0, 1.5). The least direct gap lies at the zone-boundary point k = (0, 0, 1.5). Here k is in the reciprocal axes of the conventional cell."], "on_the_method": {"known_error": "On compounds with a large volume per atom in our tests, it missed measured formation enthalpies by 0.06 eV per atom and volumes by 1.7% on average. Its competing phases and elements may have used any of our builds. Put on one zero, their energies agreed within 0.13 meV per atom in nine of ten, but about one magnetic run in fifty ended in another state."}}, "run_times": {"relaxation_and_ground_state": ["The learned potential PET-MAD, first guess at the structure, which DFT may not use (4 atoms): 10 s on 4 vCPUs (AMD EPYC).", "r²SCAN+rVV10 single point, 2 runs (4 atoms): 5 s (49 k-points) and 14 s (64 k-points, spin-polarised) on 4 vCPUs (Intel Xeon).", "r²SCAN+rVV10 relaxation, 2 runs (4 atoms): 8 s (256 k-points, 2 steps) and 9 s (64 k-points, 6 steps) on 4 vCPUs (Intel Xeon).", "r²SCAN+rVV10 single point with band energies, 2 runs (4 atoms, 64 k-points): 6 s (bands at 20 k-points) and 14 s (bands at 49 k-points) on 4 vCPUs (Intel Xeon).", "r²SCAN+rVV10+SOC single point with band energies (4 atoms, 49 k-points, bands at 9 k-points): 8 s on 4 vCPUs (Intel Xeon).", "Together these used 4.9 vCPU-minutes."]}}